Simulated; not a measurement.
{"formula": "Sc2MgZr", "space_group": "R3m", "property": "Bader charges", "method": {"name": "r²SCAN, with Bader's analysis of the density", "program": "our DFT code", "known_error": "In our tests on over 100 crystals, our DFT code's and VASP's mean charges of an element differed by 0.01 e in the median, and by about 0.3 e at most, in perchlorates, where our DFT code's match a calculation with all the electrons."}, "notes": ["A Bader charge is not an oxidation state: in a salt it's usually smaller, and in an alloy it also counts how the atoms share the space.", "Our own script averages the atoms' charges, and gives any maximum of the density on a bond between two like atoms of a non-metal or metalloid to those atoms.", "Electrons between the atoms, as in an electride, count as an atom's unless the density has a maximum there."], "caution": "The crystal's structure or ground state is in some doubt; see the notes after the results.", "values": {"mean_charges_e": {"Sc": 0.75, "Mg": -0.4, "Zr": -1.1}, "mean_basin_volumes_Å3": {"Sc": 18.6, "Mg": 26.9, "Zr": 32.4}}, "structure": {"cell": {"a": 3.241, "c": 31.798}, "sites": [["Sc", "3a", 0, 0, 0], ["Sc", "3a", 0, 0, 0.172], ["Mg", "3a", 0, 0, 0.4194], ["Zr", "3a", 0, 0, 0.5858]], "relaxed_in": "r²SCAN", "starting_structure": "a calculated one from the Alexandria database"}, "ground_state": {"method": "r²SCAN", "program": "our DFT code", "energy_above_hull_meV_per_atom": 68, "magnetic_order": "ferrimagnetic", "kind_of_order_is_decided_in_this_method": false}, "notes_on_the_results": {"notes": ["The remaining notes are on the crystal's structure and ground state.", "Another structure of this formula, one from OQMD in space group P4/mmm, lies 68 meV per atom below the crystal.", "DFT often gives a metal weak moments that the real one lacks, so this one's may not be real."]}, "run_times": {"this_property": ["Our DFT code, r²SCAN single point with Bader charges, 2 runs (4 atoms, 2,646 k-points, spin-polarised): 2.0 to 3.4 min each on 16 vCPUs (Intel Xeon)."]}}